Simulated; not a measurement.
{"film": "amorphous Ga–Zn oxide (Ga:Zn = 1:2)", "defect": "an oxygen vacancy", "method": "Plane-wave PAW DFT in VASP 6.6.1, with the potentials In_d, Ga_d_GW, Zn, O and H, at 450 eV, in a periodic amorphous cell of about 72 metal atoms, made self-consistent at the one k-point (¼, ¼, ¼). Each run begins with a rough one in PBEsol, which in a charged cell gives a BRMIX warning, as it starts from neutral atoms. Every run is a single point at a structure that r²SCAN relaxed in our DFT code, in a cell that a learned potential had quenched. A defect's structure is a minimum from a search about one site. It needn't be the lowest there, nor its charge the stable one. The cell has one defect for about 100 O, and a uniform background cancels any charge. Its O are matched to the perfect film's by the least movement, which also names any vacant site, and a distance from the defect is from the nearest of that site and its H. The O K edge is the absorption of X-rays by one O's 1s electron, in the dipole approximation, as the mean of three polarisations. The cell is made self-consistent, without spin, with a whole 1s electron or half of one taken from that O and from the cell, in the meta-GGA r²SCAN or LAK. With that density held, the empty levels are found at four special k-points. A line's energy is its level, plus the cost in total energy of the whole hole in the same functional, plus one constant for each method, which puts crystalline ZnO's highest peak at 537.6 eV, the median of seven published spectra, which span 1.1 eV. Lines are Gaussians, 1 eV wide at half height, and there are no vibrations or excitations of a second electron. Everything is for 528 to 548 eV. The edge is where the cross-section first reaches 0.25 Mb, the mean energy is weighted by it, and a peak is a maximum that stands out by 3% of the highest. An initial-state shift is the depth of r²SCAN's 1s level with no hole, less the mean in the perfect cell. For that, the levels of the half of the atoms that lie furthest from the defect are aligned with the perfect cell's. The O is the hydroxyl's, or at a vacancy the one within 4 Å whose level the vacancy changes most, up or down. It's compared with the O at the same site of the perfect film. A film's spectrum would be the mean over all its O. The initial-state shifts aren't corrected for the charged defect's periodic images or background. In, Ga and Zn count as bonded to O within 2.65, 2.35 and 2.5 Å, and to H within 2.45, 2.2 and 2.25, and H to O within 1.3.", "film's_making": "The film is modelled by 7 cubic, periodic and stoichiometric cells of 156 atoms, with no surface and no hydrogen of their own. A learned potential cooled each from a melt, at 30 K/ps from 1,900 to 700 K, at no pressure. Most compositions were cooled more slowly, but those like this one then tend to crystallise. 1 more of this film's cells was dropped for beginning to crystallise. r²SCAN relaxed the cells to zero pressure, though a cube keeps a shear stress of about 1 GPa, and aged them: it put a vacancy (neutral, and +2) or a proton at each O, or a hydride beside each metal atom, relaxed, undid that and relaxed again, and kept any form that was over 0.04 eV lower with no O–O or metal–metal bond. A wider search can still find lower ones. A sputtered or ALD film isn't made so, and its structure may differ.", "known_errors": "At three sites in r²SCAN with a whole hole, a 3×3×3 mesh in place of the four k-points changed the cross-section by 1% on average, and moved the edge and peaks by at most 0.1 eV, though a faint peak can come or go. No larger cell was tried, and no second code has repeated a spectrum.", "lab_check": "Six measured peaks of crystalline β-Ga₂O₃, In₂O₃ and Mg(OH)₂ were compared with our nearest ones. On the scale that we had fixed beforehand, from the highest peaks of ZnO and MgO, r²SCAN's with a whole hole were 1.0 eV off on average, or 30% of the peaks' spacing, which misses our bar of 15%. That matched different peaks of MgO, so after seeing the spectra we set the scale here on ZnO alone. On it the miss is 0.5 eV (15%) with a whole hole in either functional, which is no fresh test. Half a hole does as well on the oxides, but gives no separate first peak in the hydroxide. The heights weren't checked, and we found no measured spectrum of a film like these or of a defect.", "series": "O K edges: oxygen vacancies in amorphous Ga–Zn oxide (Ga:Zn = 1:2)", "cell": {"name": "cell 3, site 128", "atoms_with_no_defect": "Ga24 Zn48 O84", "side_Å": 12.61, "film's_density_g/cm³": 5.14}, "charge": "+2", "metals_about_the_vacant_site_in_the_perfect_film": "GaZn3", "atoms_within_4_Å_of_the_defect_or_described_below,_by_their_numbers_in_this_cell,_xyz_in_Å": "the vacant site: 0.00 0.00 0.00; O 92: -0.99 0.97 -0.34; Ga 3: 0.15 1.28 1.19; Zn 61: -2.16 -0.57 -0.11; Zn 32: 0.08 0.98 -2.03; Zn 53: 1.04 -1.77 -0.93; O 77: -1.05 -2.14 -0.22; O 117: 1.93 1.20 1.14; O 115: 0.06 -0.94 -2.47; O 94: -0.39 0.42 2.70; O 80: 2.68 -0.75 -0.97; Zn 67: 2.81 1.18 -0.60; O 104: -0.33 3.06 1.04; O 86: 1.42 2.43 -1.62; Zn 50: -1.90 2.88 -0.23; Zn 45: -0.27 -3.34 1.14; Zn 57: -2.02 -0.61 2.87; O 123: 1.40 -3.40 0.03; O 120: -3.38 -0.17 1.50; O 109: -3.18 -0.77 -1.79; Zn 39: -1.81 -1.45 -3.18", "O": "atom 92", "is": "the most changed O within 4 Å", "neighbours_(and_how_many_O_each_metal_has)": "Ga at 1.93 Å (4 O), Zn at 1.95 Å (4 O), Zn at 2.00 Å (4 O), Zn at 2.11 Å (5 O)", "from_the_defect_Å": 1.43, "in_the_perfect_film": "Zn at 1.91 Å (4 O), Zn at 1.96 Å (5 O), Zn at 1.99 Å (5 O), Zn at 2.00 Å (5 O)", "moved_from_there_Å": 1.39, "initial-state_shift_in_r²SCAN_eV": 0.79, "of_which_the_change_from_the_perfect_film_eV": 1.26, "absorption_in_the_perfect_film": {"cross-section_in_Mb_at_every_0.5_eV_from_528_eV": {"r²SCAN, whole hole": "0.00 0.00 0.00 0.00 0.00 0.00 0.03 0.09 0.19 0.31 0.46 0.64 0.86 1.08 1.20 1.16 1.00 0.85 0.76 0.69 0.64 0.59 0.57 0.55 0.52 0.47 0.42 0.39 0.41 0.46 0.47 0.46 0.52 0.54 0.47 0.40 0.42 0.45 0.46 0.44 0.42", "r²SCAN, half a hole": "0.00 0.00 0.00 0.00 0.01 0.03 0.07 0.14 0.22 0.30 0.40 0.54 0.74 0.99 1.15 1.18 1.15 1.07 0.96 0.91 0.87 0.82 0.76 0.69 0.62 0.55 0.49 0.48 0.53 0.56 0.53 0.59 0.66 0.60 0.51 0.49 0.51 0.54 0.54 0.53 0.52", "LAK, whole hole": "0.00 0.00 0.00 0.00 0.00 0.01 0.04 0.11 0.21 0.33 0.49 0.71 0.92 1.06 1.13 1.06 0.93 0.82 0.72 0.64 0.60 0.56 0.55 0.54 0.51 0.45 0.40 0.38 0.40 0.44 0.45 0.45 0.50 0.51 0.44 0.40 0.42 0.45 0.45 0.42 0.41"}, "peaks_in_eV_(and_Mb)": {"r²SCAN, whole hole": "535.1 (1.21), 544.3 (0.55), 546.9 (0.46)", "r²SCAN, half a hole": "535.4 (1.19), 542.4 (0.57), 544.0 (0.66)", "LAK, whole hole": "535.0 (1.13), 544.3 (0.52), 546.7 (0.45)"}, "edge_eV": {"r²SCAN, whole hole": 532.25, "r²SCAN, half a hole": 532.22, "LAK, whole hole": 532.16}, "mean_energy_eV": {"r²SCAN, whole hole": 538.98, "r²SCAN, half a hole": 539.26, "LAK, whole hole": 538.91}}, "absorption_with_the_defect": {"cross-section_in_Mb_at_every_0.5_eV_from_528_eV": {"r²SCAN, whole hole": "0.00 0.00 0.00 0.00 0.00 0.00 0.00 0.01 0.05 0.24 0.64 1.03 1.10 0.99 0.97 1.02 1.04 0.95 0.81 0.74 0.84 0.89 0.71 0.50 0.38 0.35 0.35 0.37 0.41 0.43 0.45 0.47 0.46 0.44 0.41 0.42 0.43 0.41 0.39 0.35 0.29", "r²SCAN, half a hole": "0.00 0.00 0.00 0.00 0.00 0.00 0.01 0.04 0.12 0.29 0.54 0.79 0.94 0.94 0.99 1.14 1.26 1.15 0.93 0.90 1.10 1.17 0.96 0.67 0.52 0.47 0.45 0.49 0.51 0.53 0.57 0.57 0.55 0.52 0.52 0.53 0.50 0.48 0.44 0.37 0.32", "LAK, whole hole": "0.00 0.00 0.00 0.00 0.00 0.00 0.00 0.01 0.09 0.34 0.74 1.02 1.00 0.92 0.94 1.01 1.02 0.91 0.76 0.70 0.82 0.85 0.65 0.48 0.36 0.34 0.35 0.36 0.39 0.41 0.44 0.45 0.44 0.44 0.42 0.43 0.43 0.41 0.38 0.33 0.28"}, "peaks_in_eV_(and_Mb)": {"r²SCAN, whole hole": "533.8 (1.11), 535.8 (1.04), 538.3 (0.90), 543.5 (0.47)", "r²SCAN, half a hole": "536.0 (1.26), 538.3 (1.18), 543.3 (0.58)", "LAK, whole hole": "533.7 (1.04), 535.8 (1.03), 538.3 (0.87), 543.4 (0.45)"}, "edge_eV": {"r²SCAN, whole hole": 532.52, "r²SCAN, half a hole": 532.41, "LAK, whole hole": 532.36}, "mean_energy_eV": {"r²SCAN, whole hole": 538.72, "r²SCAN, half a hole": 539.02, "LAK, whole hole": 538.67}}, "change_from_the_perfect_film_eV": {"edge": {"r²SCAN, whole hole": 0.26, "r²SCAN, half a hole": 0.19, "LAK, whole hole": 0.2}, "mean energy": {"r²SCAN, whole hole": -0.27, "r²SCAN, half a hole": -0.25, "LAK, whole hole": -0.24}}, "run_times": ["r²SCAN ground state, with core levels and field gradients, in VASP, 2 runs (155 to 156 atoms): 485 to 591 s each on 16 vCPUs (AMD EPYC, Intel Xeon).", "r²SCAN single point with a core hole, and its absorption at that density, in VASP, 2 runs (155 to 156 atoms): 1,755 to 2,107 s each on 16 vCPUs (AMD EPYC).", "r²SCAN single point with half a core hole, and its absorption at that density, in VASP, 2 runs (155 to 156 atoms): 1,726 to 1,962 s each on 16 vCPUs (AMD EPYC).", "LAK single point with a core hole, and its absorption at that density, in VASP, 2 runs (155 to 156 atoms): 1,783 to 2,148 s each on 16 vCPUs (AMD EPYC, Intel Xeon).", "LAK ground state, with core levels and field gradients, in VASP, 2 runs (155 to 156 atoms): 508 to 611 s each on 16 vCPUs (Intel Xeon)."]}